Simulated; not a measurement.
{"formula": "Tl2Cr2GeS6", "space_group": "C2/m", "property": "effective masses", "method": {"name": "r²SCAN without spin–orbit coupling or phonons, as the bare bands' conductivity masses, averaged over each edge's carriers at 300 K", "program": "The DFT code and BoltzTraP2 26.3.1", "known_error": "We have no test on magnets, whose masses depend strongly on the functional."}, "notes": ["A carrier's mass is the harmonic mean over directions.", "The distance to the next band is the least at one k-point, among the states within 0.1 eV of the edge.", "The masses are averaged over magnetic domains.", "Spin–orbit coupling on its heavy atoms can change the masses markedly.", "The moments are held in their order, which a real crystal may have lost at 300 K. Another order, even of nearly the same energy, can halve or double a heavy mass.", "The remaining notes are on the crystal's structure and ground state.", "r²SCAN can choose the wrong magnetic order, or give one to a crystal that really has none."], "caution": "The crystal's structure or ground state is in some doubt; see the notes after the results.", "values": {"electron_mass_mₑ": 2.1, "electron_masses_by_direction_mₑ": {"at 15° from [101]": 1.5, "along b": 1.7, "along [10−1]": 5.0}, "electron_density_of_states_mass_mₑ": 3.8, "effective_density_of_conduction_states_at_300_K_per_cm3": 1.9e+20, "distance_to_the_next_conduction_band_of_its_spin_eV": 0.08, "hole_mass_mₑ": 0.66, "hole_masses_by_direction_mₑ": {"normal to the ab plane": 0.27, "along a": 1.7, "along b": 3.5}, "hole_density_of_states_mass_mₑ": 1.7, "effective_density_of_valence_states_at_300_K_per_cm3": 5.6e+19, "distance_to_the_next_valence_band_of_its_spin_eV": 0.29}, "structure": {"cell": {"a": 6.094, "b": 10.608, "c": 7.811, "beta": 105.27}, "sites": [["Tl", "4g", 0, 0.1663, 0], ["Cr", "4h", 0, 0.3316, 0.5], ["Ge", "2c", 0, 0, 0.5], ["S", "4i", 0.2761, 0, 0.3284], ["S", "8j", 0.2256, 0.1655, 0.6741]], "relaxed_in": "r²SCAN", "starting_structure": "a calculated one from the Alexandria database"}, "ground_state": {"method": "r²SCAN", "program": "dft", "energy_above_hull_meV_per_atom": 40, "magnetic_order": "antiferromagnetic"}, "notes_on_the_results": {"notes": ["The magnetic cell is twice as large as the crystal's primitive cell. That folds the bands, so the next band can be the same one, brought from another wavevector.", "The remaining notes are on the crystal's structure and ground state.", "In its magnetic order, a distortion strains the crystal by up to 0.3% and shifts atoms by up to 0.01 Å, which is averaged out in the structure that is given.", "Without a U, the gap in r²SCAN of a compound with moments on an open d shell can be several times too narrow."]}, "run_times": {"this_property": ["r²SCAN single point with band energies, 6 runs (22 atoms, 90 k-points, spin-polarised): from 17 s (bands at 2 k-points) to 1.8 min (bands at 271 k-points) on 16 vCPUs, summing to 6.7 min.", "BoltzTraP2, band interpolation and Boltzmann transport (22 atoms, 8 bands, 568 irreducible k-points): 6 s on 4 vCPUs (AMD EPYC).", "Together these used 1.8 vCPU-hours."]}}